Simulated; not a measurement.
{"formula": "LaMgAu2Ga2", "space_group": "P-3m1", "property": "Mössbauer parameters", "of": {"nucleus": "197Au"}, "method": {"name": "r²SCAN", "program": "dft", "known_error": "Those of linear gold(I) were 11 to 38% too small, and those of square-planar gold(III) up to 1.9 mm/s off, most of all where the measured one is near zero."}, "notes": ["Spin–orbit coupling is left out, which can move the gradients at and beside Au. In our tests it moved some heavy elements' by next to nothing, and Bi's in Bi₂Se₃ by over half.", "The line was fitted to shifts from −1.47 to +2.45 mm/s, so one outside that range may be further off."], "values": {"sites": {"Au": {"isomer_shift_mm_per_s": null, "quadrupole_splitting_mm_per_s": 1.55, "Vzz_1e21_V_per_m2": 14.6, "asymmetry": 0, "Vzz_axis": "along c"}}}, "structure": {"cell": {"a": 4.454, "c": 7.251}, "sites": [["La", "1a", 0, 0, 0], ["Mg", "1b", 0, 0, 0.5], ["Au", "2d", "1/3", "2/3", 0.307], ["Ga", "2d", "1/3", "2/3", 0.7109]], "relaxed_in": "r²SCAN", "starting_structure": "a calculated one from the Alexandria database"}, "ground_state": {"method": "r²SCAN", "program": "dft", "energy_above_hull_meV_per_atom": 24, "magnetic_order": "none"}, "notes_on_the_results": {"notes": ["The parameters are for atoms at rest. Velocities are for the γ ray of 77.3 keV. The splitting has the sign of eQVzz, for the ground level's tabulated quadrupole moment Q of +547 mb (Stone, IAEA, INDC(NDS)-0833, 2021).", "At Au the isomer shift comes out as +4.58 mm/s.", "By Löwdin's projections in the DFT code, Au's d orbitals hold 9.60 electrons, and dxy + dx²−y² − (dxz + dyz)/2 − dz² is −0.04, with z along the axis of Vzz. These counts move charge from anions to cations, so they compare only between sites with like neighbours, and to about 0.03 electron. A positive imbalance makes Vzz more positive, but uneven p orbitals, which aren't counted, often outweigh it.", "The isomer shift is against a source in Pt, from the density at the nucleus by a straight line that is fitted to the measured shifts of 12 sites. It misses those by nearly a fifth of their range, so the shift isn't given as a value."]}, "run_times": {"this_property": ["r²SCAN single point with electric field gradients (6 atoms, 3,600 k-points): 63 s on 4 vCPUs (Intel Xeon).", "r²SCAN single point with electric field gradients on a coarser k-mesh as a check (6 atoms, 1,764 k-points): 24 s on 4 vCPUs (Intel Xeon).", "r²SCAN single point (6 atoms, 847 k-points): 17 s on 4 vCPUs (AMD EPYC).", "Together these used 6.9 vCPU-minutes."]}}